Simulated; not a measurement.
{"formula": "PdRh2Te6", "space_group": "C2/m", "property": "band gap", "method": {"name": "HSE06, without phonons or spin–orbit coupling, but for the values that name the coupling", "program": "dft", "known_error": "In our tests HSE06 closed several narrow gaps, of up to 0.3 eV, and an optical one of 0.75 eV. A zero can also be false where the real crystal has a lower symmetry."}, "notes": ["The calculation keeps the crystal's symmetry, so it could miss a gap that needs orbitals or charges to order, or atoms to pair."], "structure": {"cell": {"a": 20.103, "b": 4.029, "c": 5.422, "beta": 90.8}, "sites": [["Pd", "2a", 0, 0, 0], ["Rh", "4i", 0.3399, 0, 0.5152], ["Te", "4i", 0.1226, 0, 0.2052], ["Te", "4i", 0.2179, 0, 0.7355], ["Te", "4i", 0.4541, 0, 0.2931]], "relaxed_in": "r²SCAN+rVV10", "starting_structure": "a calculated one, made by putting other elements into a structure from the Materials Project or the Crystallography Open Database and relaxing it with the learned potential PET-OMat"}, "values": {"band_gap_eV": 0.0, "band_gap_with_spin_orbit_eV": 0.0}, "ground_state": {"method": "r²SCAN+rVV10", "program": "dft", "energy_above_hull_meV_per_atom": 29, "band_gap_eV": 0.0, "band_gap_with_spin_orbit_eV": 0.0, "magnetic_order": "none"}, "notes_on_the_results": {"notes": ["When HSE06 is made self-consistent with spin–orbit coupling, there is still no gap."]}, "run_times": {"this_property": ["HSE06 single point with band energies (9 atoms, 64 k-points, bands at 12 k-points): 22 s on 16 vCPUs (AMD EPYC 9R45).", "HSE06 single point (9 atoms, 64 k-points): 12 s on 16 vCPUs (Intel Xeon 6975P-C).", "r²SCAN+SOC single point with band energies (9 atoms, 120 k-points, with a search for the band edges over many further k-points): 19 s on 16 vCPUs (AMD EPYC).", "HSE06+SOC single point with band energies (9 atoms, 64 k-points, bands at 5 k-points): 3.8 min on 32 vCPUs (Intel Xeon).", "r²SCAN single point (9 atoms, 48 k-points): 13 s on 4 vCPUs (Intel Xeon).", "r²SCAN single point (9 atoms, 400 k-points): 17 s on 16 vCPUs (Intel Xeon).", "r²SCAN single point with band energies (9 atoms, 200 k-points, bands at 264 k-points): 37 s on 16 vCPUs (Intel Xeon).", "Together these used 2.5 vCPU-hours."]}}